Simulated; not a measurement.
{"reaction": "[VO₂Cl(OH)]⁻ + H₂O + H⁺ + e⁻ ⇌ [VOCl(OH)₂(H₂O)]⁻", "what": "Reduction of V(V) with 1 × chloride, at a net charge of −1, to V(IV), with a proton for each electron", "ligand": {"name": "chloride", "as_a_neutral_molecule": "HCl", "SMILES_without_its_movable_protons,_and_with_its_donors_numbered": "[Cl-:1]"}, "about": "An equilibrium in water at 25 °C and infinite dilution, of the sort that decides what wet etches, cleans and polishes dissolve and keep in solution. A complex here has one central atom, and is given in its lowest form found, with whatever number of bound waters that has. Ions and ligands are crossed to fill series, so many of these species would really precipitate, polymerise or react further, or form too slowly to be seen, and none of that is considered.", "series": ["Reduction of M(V) with 1 × chloride, at a net charge of −1, to M(IV), with a proton for each electron", "Reduction of V(V) with 1 × L, at a net charge of −1, to V(IV), with a proton for each electron", "Reduction of V(V) with n × chloride, at a net charge of −1, to V(IV), with a proton for each electron", "Reduction of V(V) with 1 × chloride, at a net charge of q, to V(IV), with a proton for each electron"], "method": {"solvent": "There are two models of the water, both inside a continuum. The fuller one gives each solute 12 explicit outer waters, beyond any that are bound to its centre. The other has no outer waters. The continuum has no hydrogen bonds, and hydrates small or highly charged ions too weakly, so without outer waters a reaction that neutralises charge is often too favourable by many powers of ten.", "structures": "The learned potential OrbMol-v2, with a cheap continuum and corrections from DFT, searched the number of bound waters, the donors, the protons' places, the shape and the conformation. The lowest forms were then relaxed in B3LYP-D4 by PySCF, in C-PCM water with SMD's radii, with def2-SVP on H to F, def2-TZVP on heavier atoms (less the main groups' f functions), and diffuse functions on N, chalcogens and halogens. They were ranked by their free energy in ωB97M-V, the main method, less 8 kJ/mol for each bound water, which is our estimate of its gain from outer waters. The lowest was given outer waters, as were any close second and any likely form with one or two more bound waters, which may last only among outer ones. The lowest of those was then taken, by that method and the potential's vibrations, or by DFT's own where those were in doubt. It's used in every method. The model with no outer waters uses the form from which that cluster was begun, which needn't be its own lowest. Except under its clusters, a species is described below as it is with no outer waters.", "outer_waters": "The learned potential searched about 250 arrangements of the outer waters on that form, and B3LYP-D4 relaxed the whole of the likeliest cluster in which the solute keeps its protons and ligands. Its vibrations are from one-sided differences of DFT's forces, less the potential's estimate of their anharmonic error. A solute X has the chemical potential of X(H₂O)₁₂, less that of (H₂O)₁₂ at a twelfth of the liquid's concentration. One minimum so stands for the liquid's many arrangements. Bound waters may come off as it relaxes, which leaves more than 12 outer ones, and those further ones are subtracted at water's own chemical potential. The solute's conformation isn't searched again among the waters, so it may keep an inner hydrogen bond that they would really open. A free ligand, or an ion with only water's ligands, usually has the mean of two or three independent searches. Any CCSD(T) value with outer waters is ωB97M-V's, plus what CCSD(T) changes in the reaction without them, in which each proton is for this counted as H₃O⁺ less H₂O. There is none if a species has another form among the waters.", "free_energies": "All methods share the terms for nuclear motion: a rigid rotor with B3LYP-D4's unscaled harmonic vibrations, from differences of its forces, with Grimme's free-rotor entropy for modes under about 100 cm⁻¹. Small imaginary wavenumbers, which waters' nearly free turns often give, count as real. The terms include the spin's multiplicity and the symmetry number, which for a complex and its clusters is that of its donors on the nearest ideal polyhedron, halved if it's chiral and its ligand isn't. A linear complex has the whole molecule's, if that is larger. Other forms, conformers and orbital degeneracy aren't counted. Solutes are at 1 mol/L, and water is the pure liquid.", "stand_ins": "So it searched again, with a closed-shell element standing in for the centre, for the forms and outer waters of [VO₂Cl(OH)]⁻, and for the forms and outer waters of [VOCl(OH)₂(H₂O)]⁻. DFT relaxed both results with the real element, and the second was taken if it was clearly lower or a new form.", "energies": "Final energies are single points by PySCF, in the def2-TZVPD basis with density fitting, in SMD's continuum of water at 25 °C, with SMD18's radii for Br and I and at least 2 Å for each metal. Elements past Kr have def2's scalar-relativistic core potentials, and there is no other relativity, no spin–orbit coupling and no counterpoise correction. The second continuum is C-PCM, with 1.2 times the van der Waals radii (1.32 Å for H, and at least 2.4 Å for metals) and no surface tensions. The values in a vacuum are on the same structures. There most ions with two or more negative charges don't bind their last electrons, which only the basis holds in. Open shells are unrestricted. Several fillings of the centre's open shell were tried where its levels lie close.", "water": "With outer waters, a water molecule's chemical potential is the step from (H₂O)₁₂ to (H₂O)₁₃, by the means of about 16 searches of each. Without them, it's that of one molecule in the continuum, at 55.34 mol/L.", "electrons": "The electron is at the standard hydrogen electrode, with H₂ gas at 1 bar calculated in the same method.", "properties": "Charges, spins and Wiberg's bond orders are of ωB97M-V's orbitals in SMD, in intrinsic atomic orbitals that are built on the free atoms' Hartree–Fock orbitals. The frontier levels are that calculation's too, where the lowest empty one is often a diffuse state, and the dipole is about the centre of mass.", "tests": "Of 464 species that were searched again with twice the starts, 13 came out over 14 kJ/mol lower with outer waters, which is 2.5 powers of ten in a constant, and 13 as much higher. The largest fall was 25 kJ/mol. Of 925 searches of outer waters on ions that had several, 1 ended over 25 kJ/mol above their middle one, or the lower of two. Such a stray is left out, but wouldn't be noticed in a complex with a ligand, which nearly always has only one. In 189 reactions with no outer waters, ωB97M-V/def2-QZVPPD was 2.9 kJ/mol from the main method on average (4.2% of their free energies' mean size). In 189 reactions with no outer waters, ωB97M-V by Psi4 was 0.9 kJ/mol from the main method on average (1.3% of their free energies' mean size).", "runs": "The runs below include those on rival forms, whose warnings needn't apply to the forms that are used."}, "results": [{"model": "with 12 outer waters", "equation": "[VO₂Cl(OH)]⁻ + H₂O + H⁺ + e⁻ ⇌ [VOCl(OH)₂(H₂O)]⁻", "known_error": "Against 76 potentials that were measured, or follow from measured constants, ωB97M-V's values with 12 outer waters were 0.20 V off on average (34% of their mean size), with a mean error of +0.12. The other methods' average misses were: PBE0-D3(BJ) 0.19, r²SCAN-D4 0.31, CCSD(T) 0.08 (on 12). Between like-charged cases that differ only in the ion or the ligand, the 104 changes were off by 35% of their measured mean size, and 96% of the 83 of 0.2 V or more had the right sign. Within one oxidation state, the 46 changes were off by 14% of their measured mean size, and 100% of the 35 of 0.2 V or more had the right sign. The check of ωB97M-V, whose marks were 0.3 V, 50% and 85%, was passed. For the 6 with this case's charges, the mean error was +0.17, with a standard deviation of 0.39. For the 6 with this ligand, the mean error was +0.02, with a standard deviation of 0.19. Too few have this ion to give an error for those.", "scatter": "Independent searches of one solute's outer waters scatter by about 6 kJ/mol, which here is a standard deviation of about 0.08 in the value.", "standard potential against the hydrogen electrode, in V": {"ωB97M-V": 0.89, "PBE0-D3(BJ)": 0.62, "r²SCAN-D4": 0.14}, "agreement": "The 3 methods agree in sign, and span 0.75, or 84% of ωB97M-V's value. They share the structures and the model of the water, whose errors aren't in that spread."}, {"model": "with no outer waters", "equation": "[VO₂Cl(OH)]⁻ + H₂O + H⁺ + e⁻ ⇌ [VOCl(OH)₂(H₂O)]⁻", "known_error": "Against 76 potentials that were measured, or follow from measured constants, ωB97M-V's values with no outer waters were 0.47 V off on average (83% of their mean size), with a mean error of +0.43. The other methods' average misses were: PBE0-D3(BJ) 0.36, r²SCAN-D4 0.27, LC-ωPBE-D3(BJ) 0.44, CCSD(T) 0.29 (on 12). Between like-charged cases that differ only in the ion or the ligand, the 104 changes were off by 29% of their measured mean size, and 99% of the 83 of 0.2 V or more had the right sign. Within one oxidation state, the 46 changes were off by 18% of their measured mean size, and 100% of the 35 of 0.2 V or more had the right sign. The check of ωB97M-V, whose marks were 0.3 V, 50% and 85%, was missed. For the 6 with this case's charges, the mean error was +0.29, with a standard deviation of 0.45. For the 6 with this ligand, the mean error was +0.51, with a standard deviation of 0.38. Too few have this ion to give an error for those.", "standard potential against the hydrogen electrode, in V": {"ωB97M-V": 0.58, "PBE0-D3(BJ)": 0.38, "r²SCAN-D4": -0.09, "LC-ωPBE-D3(BJ)": 0.53}, "agreement": "The 4 methods differ in sign, and span 0.67, or 116% of ωB97M-V's value. They share the structures and the model of the water, whose errors aren't in that spread.", "in_another_continuum": {"ωB97M-V in C-PCM": 0.59}}], "change_per_unit_of_pH_V": -0.059, "free_energy's_parts_kJ_per_mol, with H₂ as the reductant": {"ωB97M-V energy in a vacuum": -96.2, "ωB97M-V SMD solvation": -14.2, "B3LYP-D4 nuclear motion, with spin and symmetry": 54.0, "total with no outer waters": -56.4, "ωB97M-V change to the model with outer waters": -29.2, "total with 12 outer waters": -85.5}, "species": [{"species": "[VO₂Cl(OH)]⁻", "spin": "singlet", "coordination_number": 4, "shape": "tetrahedral", "bonds_to_the_centre": [{"donor": "Cl", "B3LYP-D4_lengths_Å": [2.257], "ωB97M-V_bond_orders": [0.66]}, {"donor": "O", "B3LYP-D4_lengths_Å": [1.619, 1.622], "ωB97M-V_bond_orders": [1.75, 1.74]}, {"donor": "OH", "B3LYP-D4_lengths_Å": [1.808], "ωB97M-V_bond_orders": [0.83]}], "ωB97M-V_charges_e": {"V": 1.32, "Cl": -0.53, "O, on average": -0.69, "OH": -0.42}, "most_positive_proton": {"on": "O", "ωB97M-V_charge_e": 0.412, "B3LYP-D4_bond_length_Å": 0.972}, "ωB97M-V_levels_eV": {"highest filled": -10.34, "lowest empty": 0.336}, "ωB97M-V_dipole_D": 4.02, "ωB97M-V_SMD_solvation_energy_kJ_per_mol": -248.3, "B3LYP-D4_zero_point_energy_kJ_per_mol": 53.8, "symmetry_number": 1, "searched": {"relaxations by the learned potential": 528, "constitutions ranked by DFT": 19, "forms that DFT began to relax": 8}, "B3LYP-D4_harmonic_wavenumbers_cm⁻¹": "161 192 246 254 325 342 406 654 700 948 990 3769", "B3LYP-D4_atoms_Å": "V 0.000 0.000 0.000; Cl 1.790 -1.371 0.110; O -0.774 -0.055 1.420; O 0.513 1.509 -0.300; O -1.069 -0.535 -1.357; H -1.796 -1.146 -1.149", "its_clusters_with_outer_waters": [{"hydrogen_bonds_given_to_the_outer_waters": 1, "hydrogen_bonds_taken_from_them": 6, "ωB97M-V_charge_on_them_e": -0.18, "B3LYP-D4_bonds_to_the_centre_Å": {"Cl": [2.239], "O": [1.613, 1.642], "OH": [1.791]}, "ωB97M-V_chemical_potential_less_that_with_no_outer_waters_kJ_per_mol": 7.9}], "the_first_cluster's_B3LYP-D4_atoms_Å": "V 0.000 0.000 0.000; Cl 0.551 -0.521 2.107; O -1.498 0.597 -0.031; O 1.045 1.131 -0.569; O 0.067 -1.469 -1.021; H -0.815 -1.919 -1.224; O -2.355 -0.736 -3.833; H -2.344 0.166 -3.434; H -1.409 -0.896 -4.040; O 4.636 -0.668 -4.113; H 4.282 0.255 -3.982; H 5.394 -0.587 -4.711; O 4.634 -1.390 -1.383; H 4.767 -1.202 -2.337; H 3.830 -1.963 -1.367; O 3.654 1.770 -3.485; H 3.772 1.654 -2.510; H 2.677 1.794 -3.591; O 2.646 -2.500 -4.368; H 2.760 -3.098 -5.122; H 3.412 -1.872 -4.388; O -2.294 -2.436 -1.695; H -2.419 -1.855 -2.492; H -2.271 -3.341 -2.041; O 0.808 1.675 -3.343; H 0.945 1.583 -2.377; H 0.709 0.736 -3.637; O 0.428 -0.995 -3.806; H 1.183 -1.543 -4.127; H 0.383 -1.177 -2.844; O 3.830 1.186 -0.775; H 2.861 1.139 -0.630; H 4.109 0.247 -0.907; O -1.986 1.788 -2.634; H -1.895 1.473 -1.713; H -1.059 1.863 -2.948; O 2.365 -2.990 -1.597; H 1.563 -2.476 -1.359; H 2.404 -2.947 -2.576; O -0.006 3.766 -0.611; H -0.786 3.645 -1.173; H 0.381 2.867 -0.552"}, {"species": "[VOCl(OH)₂(H₂O)]⁻", "spin": "doublet", "spins_tried": ["doublet"], "ωB97M-V_⟨S²⟩": 0.762, "coordination_number": 5, "shape": "trigonal bipyramidal", "opposite_each_other": ["Cl and H₂O"], "bonds_to_the_centre": [{"donor": "Cl", "B3LYP-D4_lengths_Å": [2.392], "ωB97M-V_bond_orders": [0.5]}, {"donor": "O", "B3LYP-D4_lengths_Å": [1.618], "ωB97M-V_bond_orders": [1.85]}, {"donor": "OH", "B3LYP-D4_lengths_Å": [1.892, 1.893], "ωB97M-V_bond_orders": [0.64, 0.64]}, {"donor": "H₂O", "B3LYP-D4_lengths_Å": [2.143], "ωB97M-V_bond_orders": [0.26]}], "ωB97M-V_charges_e": {"V": 1.35, "Cl": -0.65, "O": -0.7, "OH, on average": -0.58, "H₂O": 0.15}, "ωB97M-V_spin_on_the_centre": 1.1, "most_positive_proton": {"on": "O", "ωB97M-V_charge_e": 0.433, "B3LYP-D4_bond_length_Å": 0.972}, "ωB97M-V_levels_eV": {"highest filled": -9.163, "lowest empty": 0.733}, "ωB97M-V_dipole_D": 6.76, "ωB97M-V_SMD_solvation_energy_kJ_per_mol": -293.3, "B3LYP-D4_zero_point_energy_kJ_per_mol": 143.8, "symmetry_number": 1, "searched": {"relaxations by the learned potential": 264, "constitutions ranked by DFT": 12, "forms that DFT began to relax": 12}, "other_forms": [{"form": "[VOCl(OH)₂]⁻", "spin": "doublet", "shape": "tetrahedral", "donors": {"Cl": 1, "OH": 2, "O": 1}, "free_energy_above_it_with_no_outer_waters_kJ_per_mol": {"ωB97M-V": 16.9, "PBE0-D3(BJ)": 11.0, "r²SCAN-D4": 16.2, "LC-ωPBE-D3(BJ)": 12.9}}], "B3LYP-D4_harmonic_wavenumbers_cm⁻¹": "91 95 138 197 199 213 250 251 278 316 354 363 463 557 571 614 709 727 966 1567 3736 3789 3791 3812", "B3LYP-D4_atoms_Å": "V 0.000 0.000 0.000; Cl -0.639 2.253 -0.488; O -1.361 -0.581 0.656; O 1.313 0.631 1.208; O 0.248 -0.333 -1.846; O 1.142 -1.805 0.176; H 1.265 1.585 1.371; H -0.064 0.386 -2.415; H 1.944 -1.684 0.712; H 1.444 -2.145 -0.683", "its_clusters_with_outer_waters": [{"hydrogen_bonds_given_to_the_outer_waters": 3, "hydrogen_bonds_taken_from_them": 7, "ωB97M-V_charge_on_them_e": -0.25, "B3LYP-D4_bonds_to_the_centre_Å": {"Cl": [2.412], "O": [1.624], "OH": [1.887, 1.911], "H₂O": [2.059]}, "ωB97M-V_chemical_potential_less_that_with_no_outer_waters_kJ_per_mol": -12.3}], "the_first_cluster's_B3LYP-D4_atoms_Å": "V 0.000 0.000 0.000; Cl -0.370 2.342 0.444; O -0.966 -0.644 1.135; O 1.814 0.307 0.517; O -0.674 0.186 -1.753; O 0.663 -1.808 -0.729; H 1.953 1.213 0.835; H -1.125 1.008 -2.052; H 1.294 -2.349 -0.180; H 0.904 -1.930 -1.677; O 1.209 -2.320 -3.412; H 1.444 -1.394 -3.640; H 0.228 -2.339 -3.516; O 3.563 -0.169 -1.558; H 3.602 -1.147 -1.633; H 2.967 -0.004 -0.787; O 3.492 -3.029 -1.831; H 2.709 -2.974 -2.416; H 3.126 -3.307 -0.971; O -1.805 2.358 -3.101; H -2.165 3.002 -2.455; H -0.933 2.719 -3.384; O -2.806 3.886 -0.967; H -2.114 3.478 -0.406; H -2.599 4.834 -0.960; O 0.798 3.080 -3.848; H 0.906 3.290 -4.788; H 1.182 2.174 -3.740; O -1.507 -1.892 -3.252; H -1.934 -1.522 -4.038; H -1.257 -1.102 -2.695; O -0.101 -3.037 2.405; H -0.436 -2.219 1.977; H -0.808 -3.688 2.282; O 1.565 0.480 -3.373; H 2.333 0.336 -2.766; H 0.773 0.367 -2.790; O 3.551 -1.203 1.918; H 2.924 -0.614 1.418; H 4.413 -1.063 1.498; O -3.204 -0.756 2.773; H -2.923 -1.316 3.512; H -2.415 -0.712 2.188; O 2.195 -3.323 0.857; H 1.417 -3.397 1.459; H 2.774 -2.648 1.292"}], "run_times": ["a search by a learned potential (OrbMol-v2, with a cheap continuum), with single points by B3LYP-D4 in C-PCM water in PySCF, 2 runs (3 to 12 atoms): 18 to 85 s each on 8 vCPUs (AMD EPYC).", "relaxation of the likeliest forms by B3LYP-D4 in C-PCM water, in PySCF, 3 runs (3 to 9 atoms): 17 to 93 s each on 4 vCPUs (AMD EPYC, Intel Xeon).", "a search by a learned potential (OrbMol-v2, with a cheap continuum), with single points and forces by B3LYP-D4 in C-PCM water in PySCF, 2 runs (13 to 15 atoms): 170 to 293 s each on 8 vCPUs (AMD EPYC).", "a search by a learned potential (OrbMol-v2, with a cheap continuum and a closed-shell stand-in for the centre), with single points by B3LYP-D4 in C-PCM water in PySCF (12 atoms): 74 s on 8 vCPUs (AMD EPYC).", "a search by a learned potential (OrbMol-v2, with a cheap continuum and a closed-shell stand-in for the centre), with single points and forces by B3LYP-D4 in C-PCM water in PySCF, 2 runs (13 to 15 atoms): 145 to 218 s each on 8 vCPUs (AMD EPYC, Intel Xeon).", "vibrations by B3LYP-D4 in C-PCM water, in PySCF, 4 runs (2 to 7 atoms): 5 to 174 s each on 4 vCPUs (AMD EPYC, Intel Xeon).", "def2-TZVPD single points in PySCF, in four functionals in SMD water, and in ωB97M-V also in C-PCM and a vacuum, 8 runs (2 to 13 atoms): 5 to 397 s each on 4 vCPUs (AMD EPYC, Intel Xeon).", "a search for forms with more bound waters by a learned potential (OrbMol-v2, with a cheap continuum), with single points by B3LYP-D4 in C-PCM water in PySCF, 2 runs (12 to 13 atoms): 44 to 72 s each on 8 vCPUs (AMD EPYC, Intel Xeon).", "a search of outer waters by a learned potential (OrbMol-v2, with a cheap continuum), 2 runs (42 to 46 atoms): 850 to 989 s each on 32 vCPUs (AMD EPYC).", "relaxation with outer waters by B3LYP-D4 in C-PCM water, in PySCF, 4 runs (42 to 46 atoms): 624 to 1,040 s each on 16 vCPUs (AMD EPYC, Intel Xeon).", "a search of outer waters by a learned potential (OrbMol-v2, with a cheap continuum), with a closed-shell stand-in for the centre, 2 runs (42 to 46 atoms): 670 to 948 s each on 32 vCPUs (AMD EPYC).", "vibrations with outer waters by B3LYP-D4 in C-PCM water, in PySCF, 3 runs (42 to 46 atoms): 1,765 to 2,268 s each on 32 vCPUs (AMD EPYC).", "def2-TZVPD single points in PySCF, in three functionals in SMD water, 2 runs (42 to 46 atoms): 841 to 1,156 s each on 16 vCPUs (AMD EPYC).", "relaxation of the likeliest forms by B3LYP-D4 in C-PCM water, in PySCF, 2 runs (13 atoms): 550 to 561 s each on 8 vCPUs (AMD EPYC, Intel Xeon).", "vibrations by B3LYP-D4 in C-PCM water, in PySCF (10 atoms): 166 s on 16 vCPUs (Intel Xeon).", "relaxation by B3LYP-D4 in C-PCM water, in PySCF (2 atoms): 17 s on 4 vCPUs (AMD EPYC)."]}